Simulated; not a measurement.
{"material": "amorphous Al₆₄Hf₃₆ oxide", "family": "amorphous high-κ oxides", "design": {"base": "Hf", "second": "Al", "second_percent": 64, "third": null, "third_percent": 0, "fourth": null, "fourth_percent": 0, "nitrogen": 0}, "nominal_atomic_percent": {"Al": 23.88, "Hf": 13.43, "O": 62.69}, "method": "One cell of this glass, which learned potentials quenched from the melt and DFT then relaxed. One cell's values scatter about the glass's. Springs kept the hot anions from pairing. So fast a quench leaves more disorder than a real glass has, and the composition may really crystallise or unmix. VASP then calculated the cells in r²SCAN+rVV10 at one k-point, without spin. A cell counts as relaxed if no force is over 0.15 eV/Å. A learned potential proposes how the ions follow a strain or a field, and directions in which it slides are pinned. That can leave one cell's modulus a fifth too high. The moduli are Voigt's averages, an upper bound. Neighbours are counted within 1.32 times the cation's usual distance to its three nearest anions, and their means are over the cations. The mean bond length averages each kind of bond's median. The formation energy is from the elements' crystals and molecules, whose runs had their own cutoff and k-meshes, with no correction. The electrons' responses are plain r²SCAN's. The spectrum is of independent electrons on a finer mesh, with the empty bands raised by HSE06's shift. Tauc's line is fitted where α is 30,000 to 200,000 per cm, and no gap is given where it ends well below the cells' lowest transitions. The index is at 633 nm, from ε∞ in a finite field, with that spectrum's dispersion.", "check_against_measurements": {"summary": "Against measurements on dense films and bulk glasses of oxides and oxynitrides, this method's mean error, and its root-mean-square error in a change, were: density 1% low and 5% (45 cases); Young's modulus 18% low and 21% (29 cases); index 1% high and 3% (34 cases); dielectric constant κ 3% low and 37% (76 cases); Tauc gap 13% low and 23% (31 cases, and 1 with no value). Over amorphous materials of all sorts, they were 1% high and 2% for 50 bond lengths, and 1% high and 13% for 53 coordination numbers. No formation energy or thermal conductivity was compared.", "properties": {"density": {"bar": "met", "least_change_taken_as_resolved": "12%"}, "Young's modulus": {"bar": "missed, with an error in a change of 21% (23% among films), against a bar of 11% and 64% for predicting no change", "least_change_taken_as_resolved": "26%"}, "refractive index": {"bar": "missed, with an error in a change of 4.1% among films, against a bar of 3.5% and 19% for predicting no change", "least_change_taken_as_resolved": "7%"}, "dielectric constant κ": {"bar": "missed, with an error in a change of 37% (45% among films), against a bar of 15% and 90% for predicting no change", "least_change_taken_as_resolved": "57%"}, "Tauc gap": {"bar": "missed, with an error in a change of 23%, against a bar of 9% and 39% for predicting no change", "least_change_taken_as_resolved": "26%"}, "mean bond length": {"bar": "missed, with an error in a change of 2.7% among films, against a bar of 2% and 22% for predicting no change", "least_change_taken_as_resolved": "4%"}, "mean coordination number": {"bar": "missed, with an error in a change of 13% (15% among films), against a bar of 10% and 69% for predicting no change", "least_change_taken_as_resolved": "17%"}}}, "atoms_in_the_cell": {"Al": 24, "Hf": 14, "O": 64}, "density_g_per_cm3": 5.906, "youngs_modulus_gpa": 154.445, "mean_coordination": 5.263, "mean_bond_length_angstrom": 1.941, "formation_energy_ev_per_atom": -3.413, "static_dielectric_constant": 11.869, "refractive_index": 1.845, "tauc_gap_ev": 5.884, "bulk_modulus_gpa": 130.83, "shear_modulus_gpa": 59.254, "electronic_dielectric_constant": 3.332, "hse06_gap_between_levels_at_gamma_ev": 5.794, "failures": [], "structure_from_the_learned_potential": {"cubic_cell_side_angstrom": 10.554, "positions_angstrom": {"Al": [[10.286, 3.466, 2.023], [5.147, 9.276, 3.045], [7.173, 10.352, 5.244], [0.773, 7.097, 9.36], [4.533, 6.655, 1.438], [10.268, 5.391, 3.979], [7.55, 4.888, 2.942], [1.977, 9.923, 6.7], [9.17, 8.93, 0.049], [7.992, 6.212, 5.889], [4.317, 0.219, 5.094], [2.737, 1.901, 2.288], [6.557, 4.929, 8.318], [2.939, 2.4, 5.536], [3.344, 1.666, 9.332], [0.612, 6.594, 1.381], [5.834, 2.178, 8.489], [4.029, 7.316, 4.632], [4.965, 10.175, 7.877], [5.519, 0.265, 0.136], [7.335, 7.981, 8.618], [8.013, 0.441, 8.088], [7.341, 6.513, 0.265], [0.196, 0.604, 9.07]], "Hf": [[2.868, 9.18, 0.516], [3.969, 5.034, 6.836], [0.962, 8.401, 3.886], [1.096, 3.751, 9.964], [0.752, 5.255, 6.853], [0.142, 0.361, 1.838], [2.649, 4.824, 3.53], [6.188, 2.011, 2.871], [8.137, 2.488, 0.233], [4.837, 3.917, 0.491], [3.84, 7.552, 8.437], [8.314, 7.974, 3.133], [9.749, 8.693, 6.759], [6.485, 2.997, 5.779]], "O": [[4.149, 5.062, 4.798], [1.648, 8.074, 1.791], [1.217, 2.539, 1.486], [10.512, 7.019, 7.822], [6.519, 3.812, 3.929], [2.644, 0.665, 5.695], [5.802, 5.744, 0.641], [3.906, 9.104, 4.421], [5.662, 10.292, 6.179], [8.026, 6.271, 1.835], [7.549, 6.32, 4.195], [8.726, 9.271, 8.743], [2.485, 3.649, 6.666], [9.344, 1.852, 1.893], [3.961, 7.52, 0.049], [1.169, 8.593, 5.874], [2.407, 6.859, 4.027], [4.959, 7.409, 2.967], [8.426, 10.296, 6.479], [9.729, 3.788, 0.33], [6.954, 3.596, 1.56], [3.431, 9.335, 7.43], [4.957, 5.767, 8.548], [3.158, 3.522, 9.9], [0.823, 4.986, 2.329], [10.249, 6.967, 3.029], [2.017, 8.329, 9.367], [7.246, 4.835, 6.637], [0.201, 4.05, 8.257], [6.819, 3.525, 9.471], [9.446, 8.547, 4.705], [7.905, 7.643, 6.888], [0.703, 10.317, 3.586], [7.213, 1.901, 7.31], [4.894, 9.59, 1.31], [1.295, 5.733, 10.406], [2.336, 0.318, 1.62], [3.622, 5.162, 1.742], [4.307, 1.359, 7.858], [9.695, 5.852, 5.64], [3.845, 10.47, 9.8], [9.198, 9.371, 1.845], [2.404, 6.072, 7.744], [9.188, 4.192, 3.267], [6.424, 0.347, 9.033], [4.997, 2.011, 10.179], [1.087, 4.737, 4.874], [0.471, 10.284, 7.582], [4.921, 0.504, 3.419], [10.117, 7.418, 0.102], [7.468, 8.247, 0.014], [2.46, 2.73, 3.841], [4.349, 2.642, 2.004], [7.548, 6.2, 9.098], [4.696, 2.177, 5.286], [4.363, 7.026, 6.344], [0.098, 10.122, 10.493], [5.649, 8.547, 8.432], [6.855, 1.033, 1.15], [6.856, 9.247, 3.818], [1.542, 1.693, 9.29], [7.243, 1.427, 4.537], [9.105, 1.364, 9.226], [5.337, 3.633, 7.449]]}}, "structure_relaxed_by_dft": {"cubic_cell_side_angstrom": 10.545, "positions_angstrom": {"Al": [[10.269, 3.457, 2.028], [5.143, 9.265, 3.048], [7.165, 10.345, 5.24], [0.779, 7.081, 9.346], [4.538, 6.65, 1.429], [10.26, 5.387, 3.98], [7.538, 4.888, 2.94], [1.973, 9.914, 6.694], [9.174, 8.92, 0.05], [7.974, 6.21, 5.882], [4.308, 0.219, 5.09], [2.737, 1.895, 2.295], [6.544, 4.926, 8.311], [2.924, 2.399, 5.534], [3.338, 1.669, 9.329], [0.615, 6.586, 1.383], [5.825, 2.175, 8.478], [4.033, 7.293, 4.632], [4.956, 10.169, 7.875], [5.519, 0.254, 0.135], [7.333, 7.981, 8.606], [8.01, 0.449, 8.074], [7.345, 6.507, 0.261], [0.195, 0.601, 9.063]], "Hf": [[2.858, 9.175, 0.508], [3.96, 5.034, 6.834], [0.963, 8.397, 3.883], [1.09, 3.744, 9.963], [0.746, 5.244, 6.844], [0.145, 0.37, 1.84], [2.653, 4.827, 3.521], [6.187, 2.011, 2.867], [8.13, 2.49, 0.229], [4.843, 3.914, 0.482], [3.836, 7.548, 8.431], [8.31, 7.965, 3.122], [9.747, 8.682, 6.75], [6.472, 2.997, 5.773]], "O": [[4.151, 5.068, 4.793], [1.647, 8.071, 1.794], [1.207, 2.523, 1.493], [10.5, 7.01, 7.813], [6.507, 3.807, 3.918], [2.636, 0.664, 5.689], [5.809, 5.738, 0.635], [3.9, 9.089, 4.423], [5.655, 10.29, 6.175], [8.033, 6.26, 1.826], [7.538, 6.315, 4.188], [8.728, 9.263, 8.734], [2.476, 3.65, 6.665], [9.318, 1.852, 1.892], [3.966, 7.52, 0.046], [1.176, 8.578, 5.874], [2.406, 6.848, 4.02], [4.952, 7.401, 2.962], [8.419, 10.289, 6.471], [9.716, 3.787, 0.335], [6.949, 3.595, 1.555], [3.427, 9.331, 7.423], [4.946, 5.76, 8.549], [3.152, 3.518, 9.894], [0.825, 4.975, 2.319], [10.243, 6.954, 3.027], [2.01, 8.327, 9.357], [7.222, 4.834, 6.628], [0.203, 4.037, 8.253], [6.804, 3.527, 9.469], [9.446, 8.528, 4.7], [7.896, 7.643, 6.879], [0.698, 10.318, 3.59], [7.214, 1.91, 7.308], [4.887, 9.581, 1.314], [1.308, 5.726, 10.395], [2.334, 0.317, 1.618], [3.626, 5.158, 1.732], [4.298, 1.362, 7.849], [9.675, 5.844, 5.637], [3.851, 10.456, 9.782], [9.202, 9.356, 1.845], [2.394, 6.076, 7.735], [9.179, 4.189, 3.265], [6.423, 0.35, 9.02], [4.994, 2.008, 10.172], [1.089, 4.738, 4.868], [0.468, 10.278, 7.573], [4.926, 0.498, 3.42], [10.117, 7.408, 0.099], [7.469, 8.243, 0.012], [2.456, 2.736, 3.839], [4.346, 2.636, 2.003], [7.538, 6.197, 9.084], [4.681, 2.176, 5.275], [4.365, 7.018, 6.349], [0.108, 10.112, 10.488], [5.647, 8.545, 8.424], [6.854, 1.03, 1.141], [6.856, 9.237, 3.822], [1.537, 1.693, 9.298], [7.235, 1.429, 4.539], [9.1, 1.36, 9.224], [5.323, 3.626, 7.446]]}}, "run_times": ["melt and quench on the learned potential PET-MAD-S 1.6, 6 runs (99 to 102 atoms): 6,459 to 9,044 s each on 4 vCPUs (AMD EPYC).", "r²SCAN+rVV10 relaxation in VASP, 6 runs (99 to 102 atoms): 198 to 369 s each on 16 vCPUs (AMD EPYC, Intel Xeon).", "r²SCAN response to a field in VASP, 4 runs (99 to 102 atoms): 593 to 1,551 s each on 16 vCPUs (AMD EPYC, Intel Xeon).", "r²SCAN+rVV10 force constants in VASP, 4 runs (99 to 102 atoms): 431 to 593 s each on 16 vCPUs (AMD EPYC, Intel Xeon).", "r²SCAN+rVV10 elastic constants in VASP, 6 runs (99 to 102 atoms): 603 to 1,334 s each on 16 vCPUs (AMD EPYC, Intel Xeon).", "HSE06 levels in VASP, 4 runs (99 to 102 atoms): 114 to 205 s each on 16 vCPUs (AMD EPYC).", "r²SCAN optical spectrum in VASP, 4 runs (99 to 102 atoms): 380 to 662 s each on 16 vCPUs (AMD EPYC, Intel Xeon)."]}